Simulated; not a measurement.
{"formula": "Y3Al3Cr2O12", "space_group": "Ia-3d", "property": "Bader charges", "method": {"name": "r²SCAN+U (U = 1 eV on Cr), with Bader's analysis of the density", "program": "our DFT code", "known_error": "In our tests on over 100 crystals, our DFT code's and VASP's mean charges of an element differed by 0.01 e in the median, and by about 0.3 e at most, in perchlorates, where our DFT code's match a calculation with all the electrons."}, "notes": ["A Bader charge is not an oxidation state: in a salt it's usually smaller, and in an alloy it also counts how the atoms share the space.", "Our own script averages the atoms' charges, and gives any maximum of the density on a bond between two like atoms of a non-metal or metalloid to those atoms.", "The remaining notes are on the crystal's structure and ground state.", "In our tests on oxides, the gap in r²SCAN with a U missed measured ones by 0.5 eV on average, and was about as often too wide as too narrow.", "r²SCAN+U can choose the wrong magnetic order, or give one to a crystal that really has none."], "caution": "The crystal's structure or ground state is in some doubt; see the notes after the results.", "values": {"mean_charges_e": {"Y": 2.27, "Al": 2.55, "Cr": 1.9, "O": -1.52}, "mean_basin_volumes_Å3": {"Y": 11.8, "Al": 3.6, "Cr": 7.7, "O": 13.5}}, "structure": {"cell": {"a": 12.14}, "sites": [["Y", "24c", 0.125, 0, 0.25], ["Al", "24d", 0.375, 0, 0.25], ["Cr", "16a", 0, 0, 0], ["O", "96h", 0.031, 0.0539, 0.6527]], "relaxed_in": "r²SCAN+U (U = 1 eV on Cr)", "starting_structure": "a calculated one from the Materials Project"}, "ground_state": {"method": "r²SCAN+U", "program": "our DFT code", "energy_above_hull_meV_per_atom": 0, "magnetic_order": "ferromagnetic", "kind_of_order_is_decided_in_this_method": false}, "notes_on_the_results": {"notes": ["The remaining notes are on the crystal's structure and ground state.", "The magnetic order is undecided, since the lowest states are too close to rank with confidence.", "The gap depends on the order: in r²SCAN+U and on the same k-points, another state, with opposed spins and no net moment, has a gap that is 0.30 eV wider."]}, "run_times": {"this_property": ["Our DFT code, r²SCAN+U single point with Bader charges (80 atoms, 4×4×4 k-mesh, spin-polarised): 1.9 min on 16 vCPUs (Intel Xeon)."]}}